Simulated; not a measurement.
{"series": "The ions of Hf(CF3)₄₋ₙClₙ, in the gas", "what_changes": "the number of CF3 ligands that Cl replaces, n", "about": "These values are gathered from the members' own records, and the series may have further members that aren't given here. A pair of members is compared in the methods that have both. The methods disagree on it if two put it in opposite orders, each by more than any stated margin, and it's otherwise too close to tell if one is within that margin. Signs are counted likewise. A percentage is null where the mean size is within the margin. Agreement between methods doesn't show that they're right.", "quantities": [{"quantity": "the vertical ionisation energy, in eV", "methods_and_checks": ["Single points in PySCF, in a triple-zeta basis with diffuse functions (quadruple zeta for CCSD(T)), on ωB97X-D3(BJ) structures, with a shared spin–orbit shift and, unless the value is vertical, zero-point energy. A member may never have been made. The check that follows covers only the members that are marked as within it. On 24 measured vertical ionisation energies of transition metals' compounds (d⁰ and d¹⁰ halides and oxides, metallocenes and two carbonyls), ωB97M-V is off by a mean of 0.22 eV (2.3%), which passes the limit of 5% that was set beforehand, as do its trends."], "members": [{"member": "Hf(CF3)Cl3", "note": "ωB97M-V probably spreads the hole over the fluorines too widely. For 112 smaller fluorides where r²SCAN is similarly low, its vertical ionisation energy was a median 0.31 eV (2%) below CCSD(T)'s, and mostly 0.1 to 0.5 eV.", "ωB97M-V": 11.37, "PBE0-D3(BJ)": 11.14, "r²SCAN-D4": 10.81, "B2GP-PLYP-D3(BJ)": 11.32}, {"member": "HfCl4", "ωB97M-V": 11.99, "PBE0-D3(BJ)": 11.47, "r²SCAN-D4": 11.15, "B2GP-PLYP-D3(BJ)": 11.83, "CCSD(T)": 12.06}], "agreement": {"margin": 0.05, "all methods": {"on_each_member's_sign": {"agree": 2, "disagree": 0}, "on_each_pair's_order": {"agree": 1, "disagree": 0}}, "PBE0-D3(BJ) against ωB97M-V": {"on_each_member's_sign": {"agree": 2, "disagree": 0}, "on_each_pair's_order": {"agree": 1, "disagree": 0}, "mean_difference": -0.375, "mean_absolute_difference_as_percent_of_the_mean_size": 3.2, "mean_absolute_difference_in_changes_between_members_as_percent_of_their_mean_size": 46.8}, "r²SCAN-D4 against ωB97M-V": {"on_each_member's_sign": {"agree": 2, "disagree": 0}, "on_each_pair's_order": {"agree": 1, "disagree": 0}, "mean_difference": -0.7, "mean_absolute_difference_as_percent_of_the_mean_size": 6.0, "mean_absolute_difference_in_changes_between_members_as_percent_of_their_mean_size": 45.2}, "B2GP-PLYP-D3(BJ) against ωB97M-V": {"on_each_member's_sign": {"agree": 2, "disagree": 0}, "on_each_pair's_order": {"agree": 1, "disagree": 0}, "mean_difference": -0.105, "mean_absolute_difference_as_percent_of_the_mean_size": 0.9, "mean_absolute_difference_in_changes_between_members_as_percent_of_their_mean_size": 17.7}}}, {"quantity": "the adiabatic ionisation energy, in eV", "methods_and_checks": ["Single points in PySCF, in a triple-zeta basis with diffuse functions (quadruple zeta for CCSD(T)), on ωB97X-D3(BJ) structures, with a shared spin–orbit shift and, unless the value is vertical, zero-point energy. A member may never have been made. Each ion has the lowest form that any start reached. Other isomers weren't searched for, and may lie lower. The check that follows covers only the members that are marked as within it. On 23 measured adiabatic ionisation energies of transition metals' compounds (small oxides, carbonyls, Cp compounds and three monofluorides), ωB97M-V is off by a mean of 0.22 eV (2.9%), which passes the limit of 5% that was set beforehand, as do its trends."], "members": [{"member": "Hf(CF3)Cl3", "note": "Hf(CF3)Cl3⁺ has 1 stretched or broken F–C bond (3.08 Å) and 1 new Hf–F contact at a bonding distance (1.86 Å). So this value isn't comparable with an intact ion's.", "ωB97M-V": 9.82, "PBE0-D3(BJ)": 9.82, "r²SCAN-D4": 9.69, "B2GP-PLYP-D3(BJ)": 9.8}, {"member": "HfCl4", "ωB97M-V": 11.42, "PBE0-D3(BJ)": 11.23, "r²SCAN-D4": 11.2, "B2GP-PLYP-D3(BJ)": 11.41, "CCSD(T)": 11.51}], "agreement": {"margin": 0.05, "all methods": {"on_each_member's_sign": {"agree": 2, "disagree": 0}, "on_each_pair's_order": {"agree": 1, "disagree": 0}}, "PBE0-D3(BJ) against ωB97M-V": {"on_each_member's_sign": {"agree": 2, "disagree": 0}, "on_each_pair's_order": {"agree": 1, "disagree": 0}, "mean_difference": -0.095, "mean_absolute_difference_as_percent_of_the_mean_size": 0.9, "mean_absolute_difference_in_changes_between_members_as_percent_of_their_mean_size": 11.9}, "r²SCAN-D4 against ωB97M-V": {"on_each_member's_sign": {"agree": 2, "disagree": 0}, "on_each_pair's_order": {"agree": 1, "disagree": 0}, "mean_difference": -0.175, "mean_absolute_difference_as_percent_of_the_mean_size": 1.6, "mean_absolute_difference_in_changes_between_members_as_percent_of_their_mean_size": 5.6}, "B2GP-PLYP-D3(BJ) against ωB97M-V": {"on_each_member's_sign": {"agree": 2, "disagree": 0}, "on_each_pair's_order": {"agree": 1, "disagree": 0}, "mean_difference": -0.015, "mean_absolute_difference_as_percent_of_the_mean_size": 0.1, "mean_absolute_difference_in_changes_between_members_as_percent_of_their_mean_size": 0.6}}}, {"quantity": "the adiabatic electron affinity, in eV", "methods_and_checks": ["Single points in PySCF, in a triple-zeta basis with diffuse functions (quadruple zeta for CCSD(T)), on ωB97X-D3(BJ) structures, with a shared spin–orbit shift and, unless the value is vertical, zero-point energy. A member may never have been made. Each ion has the lowest form that any start reached. Other isomers weren't searched for, and may lie lower. The check that follows covers only the members that are marked as within it. On 36 measured adiabatic electron affinities of transition metals' compounds (mostly oxides and carbonyls, with only two halides), ωB97M-V is off by a mean of 0.20 eV (9.8%), which passes the limit of 12% that was set beforehand, as do its trends."], "members": [{"member": "Hf(CF3)Cl3", "ωB97M-V": 1.6, "PBE0-D3(BJ)": 1.52, "r²SCAN-D4": 1.53, "B2GP-PLYP-D3(BJ)": 1.5}, {"member": "HfCl4", "ωB97M-V": 1.18, "PBE0-D3(BJ)": 1.12, "r²SCAN-D4": 1.12, "B2GP-PLYP-D3(BJ)": 1.07, "CCSD(T)": 1.14}], "agreement": {"margin": 0.05, "all methods": {"on_each_member's_sign": {"agree": 2, "disagree": 0}, "on_each_pair's_order": {"agree": 1, "disagree": 0}}, "PBE0-D3(BJ) against ωB97M-V": {"on_each_member's_sign": {"agree": 2, "disagree": 0}, "on_each_pair's_order": {"agree": 1, "disagree": 0}, "mean_difference": -0.07, "mean_absolute_difference_as_percent_of_the_mean_size": 5.0, "mean_absolute_difference_in_changes_between_members_as_percent_of_their_mean_size": 4.8}, "r²SCAN-D4 against ωB97M-V": {"on_each_member's_sign": {"agree": 2, "disagree": 0}, "on_each_pair's_order": {"agree": 1, "disagree": 0}, "mean_difference": -0.065, "mean_absolute_difference_as_percent_of_the_mean_size": 4.7, "mean_absolute_difference_in_changes_between_members_as_percent_of_their_mean_size": 2.4}, "B2GP-PLYP-D3(BJ) against ωB97M-V": {"on_each_member's_sign": {"agree": 2, "disagree": 0}, "on_each_pair's_order": {"agree": 1, "disagree": 0}, "mean_difference": -0.105, "mean_absolute_difference_as_percent_of_the_mean_size": 7.6, "mean_absolute_difference_in_changes_between_members_as_percent_of_their_mean_size": 2.4}}}, {"quantity": "the peak of the total cross section for ionisation by electrons, in Å²", "methods_and_checks": ["The binary-encounter-Bethe (BEB) model, on PySCF's Hartree–Fock orbitals with its threshold moved to DFT's ionisation energy, or on G₀W₀'s levels from ωB97X-D3(BJ). Both have core potentials beyond Ne. On 1 measured peak cross section of a transition metal's compound, BEB on Hartree–Fock's levels is off by 0.30 Å² (2.0%), but that is too few to judge."], "members": [{"member": "Hf(CF3)Cl3", "BEB on Hartree–Fock's levels": 15.7, "BEB on G₀W₀'s levels": 18.2}, {"member": "HfCl4", "BEB on Hartree–Fock's levels": 15.4, "BEB on G₀W₀'s levels": 17.0}], "agreement": {"BEB on G₀W₀'s levels against BEB on Hartree–Fock's levels": {"on_each_member's_sign": {"agree": 2, "disagree": 0}, "on_each_pair's_order": {"agree": 1, "disagree": 0}, "mean_difference": 2.05, "mean_absolute_difference_as_percent_of_the_mean_size": 13.2, "mean_absolute_difference_in_changes_between_members_as_percent_of_their_mean_size": 300.0}}}, {"quantity": "the mean static electronic polarisability, in Å³", "methods_and_checks": ["ωB97M-V without its VV10 term, in PySCF, with all electrons in x2c-TZVPPall and diffuse functions. The polarisability is the electronic part alone, from the dipole in small static fields. The check that follows covers only the members that are marked as within it. On 16 measured polarisabilities (of hydrides, halides, three metallocenes and OsO4), ωB97M-V is off by a mean of 0.31 Å³ (3.6%), which passes the limit of 6% that was set beforehand, as do its trends."], "members": [{"member": "Hf(CF3)Cl3", "ωB97M-V": 14.2}, {"member": "HfCl4", "ωB97M-V": 13.9}]}]}